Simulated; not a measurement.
{"formula": "Sr2RhSbO6", "space_group": "P2_1/c", "property": "surface energy and band edges", "of": {"face": "(1 0 -1)", "termination": "2 O, with O at 0.84 Å beneath it as cut"}, "method": {"name": "r²SCAN on a slab, with HSE06 for the band edges that are marked so", "program": "dft", "known_error": "In our tests on ten faces, ionisation energies were on average 0.4 eV off in HSE06 and 0.8 in r²SCAN, and up to 1.1 and 1.7 too low (MgO), and seven faces' affinities 0.3 and 0.4 eV off on average, and up to 0.9 and 1.2; the surface energy is untested."}, "notes": ["The band edges are the crystal's own, and leave out the face's states in the gap.", "The cut breaks 13.5 Sr–O (2.47 to 2.72 Å), 4.5 Rh–O (2.07 Å) and 4.5 Sb–O (1.99 Å) bonds per nm², for the two new faces together.", "The slab is bare and stoichiometric. A learned potential (PET-OMat) chose its cut and starting positions, from which r²SCAN relaxed it, with its middle held. A reconstruction may have been missed.", "The values leave out spin–orbit coupling."], "caution": "The crystal's structure or ground state is in some doubt; see the notes after the results.", "structure": {"cell": {"a": 5.649, "b": 5.61, "c": 9.743, "beta": 125.35}, "sites": [["Sr", "4e", 0.2438, 0.0292, 0.7491], ["Rh", "2a", 0, 0, 0], ["Sb", "2d", 0.5, 0, 0.5], ["O", "4e", 0.1867, 0.2125, 0.464], ["O", "4e", 0.253, 0.7211, 0.464], ["O", "4e", 0.3238, 0.0086, 0.255]], "relaxed_in": "r²SCAN", "starting_structure": "a calculated one from the Alexandria database", "slab": {"atoms": 60, "thickness_A": 16.9, "surface_cell": {"a": 5.61, "b": 7.95, "gamma": 90.0}}}, "values": {"surface_energy_J_per_m2": 1.51, "ionisation_energy_eV": 4.95, "electron_affinity_eV": 4.12, "ionisation_energy_hse06_eV": 5.92, "electron_affinity_hse06_eV": 3.89, "gap_at_face_eV": 0.38, "filled_surface_states_above_valence_top_eV": 0.12, "empty_surface_states_below_conduction_bottom_eV": 0.33, "tensile_surface_stress_averaged_over_directions_N_per_m": 0.8, "outer_atoms_move_out_from_slab_middle_A": {"O": -0.16}}, "ground_state": {"method": "r²SCAN", "program": "dft", "energy_above_hull_meV_per_atom": 19, "magnetic_order": "none"}, "notes_on_the_results": {"notes": ["The band edges in HSE06 rest on its gap for the crystal, of 2.03 eV. In our tests on eight semiconductors of Ru or Ir, HSE06's gaps were 0.3 eV wider than measured on average, and r²SCAN's were the nearer in six.", "The remaining notes are on the crystal's structure and ground state.", "In our tests on compounds of Rh, Ir, Pd, Pt or Au with oxygen or a halogen, so narrow a gap in r²SCAN was typically 45 to 65% narrower than HSE06's, which may itself be too wide."]}, "run_times": {"this_property": ["The learned potential PET-OMat, first guess at the structure, which DFT may not use (20 atoms): 14 s on 4 vCPUs (AMD EPYC).", "The learned potential PET-OMat, screening and relaxations of candidate slabs, 4 runs (at most 128 atoms): from 89 s (1 face) to 9.1 min (14 faces) on 16 vCPUs (AMD EPYC), summing to 15 min.", "r²SCAN single point, 11 runs: from 8 s (20 atoms, 120 k-points) to 81 s (60 atoms, 25 k-points, cell with vacuum) on 16 vCPUs, summing to 7.0 min.", "r²SCAN single point, 2 runs (40 atoms, 9 k-points, cell with vacuum): 63 to 69 s each on 4 vCPUs (Intel Xeon).", "r²SCAN relaxation in a fixed cell, 6 runs (cell with vacuum): from 40 s (60 atoms, 12 k-points, 6 steps) to 96 s (60 atoms, 16 k-points, 5 steps) on 16 vCPUs (Intel Xeon), summing to 7.3 min.", "r²SCAN single point with band energies, 3 runs (60 atoms, cell with vacuum): from 1.8 min (20 k-points, bands at 22 k-points) to 3.3 min (25 k-points, bands at 38 k-points) on 16 vCPUs (Intel Xeon), summing to 7.5 min.", "r²SCAN single point with band energies, 2 runs (20 atoms, bands at 1 k-point): 13 s (75 k-points) and 15 s (80 k-points) on 4 vCPUs (Intel Xeon).", "HSE06 single point with band energies (20 atoms, 75 k-points, bands at 1 k-point): 40 s on 16 vCPUs (Intel Xeon).", "HSE06 single point, 3 runs (40 atoms, 9 k-points, cell with vacuum): 77 s to 4.7 min each on 16 vCPUs (Intel Xeon), summing to 7.6 min.", "Together these used 12 vCPU-hours.", "These runs were for 3 cuts of its faces together."]}}